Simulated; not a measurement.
{"formula": "Li2WF6", "space_group": "P4_2/mnm", "property": "refractive index and optical absorption", "method": {"name": "r²SCAN+U by independent particles, moved to HSE06's gap, without excitons, local fields, phonons or spin–orbit coupling", "program": "dft", "known_error": "We have no test on magnets, and in our tests on 54 other crystals with direct gaps over 1.2 eV, it missed the refractive index measured below the gap by 3% on average."}, "notes": ["In a magnet one shift for all transitions is crude, and those within an ion's own shell, which colour many such crystals, are missing. If p, d or f levels of W form a band edge, spin–orbit coupling mixes them, which can brighten a weak or forbidden transition, though not one that parity forbids, and can shrink the spread between polarisations.", "Spin–orbit coupling, which is left out, may change the gap and this spectrum.", "The onsets share the error of HSE06's gap. In our one test on a magnet of a 4d or 5d metal HSE06's gap was about 2 eV wider than the measured one, and in 44 magnetic insulators of 3d metals it missed by 0.7 eV on average.", "The remaining notes are on the crystal's structure and ground state.", "The gap in r²SCAN+U may be too narrow, but a U on Mo or W can also open a gap in a crystal that is really a metal.", "The magnetic orders were compared without spin–orbit coupling, which is strong on W, and can change which is lowest.", "r²SCAN+U can choose the wrong magnetic order, or give one to a crystal that really has none."], "caution": "Some of these results are doubtful; see the notes after them.", "structure": {"cell": {"a": 4.64, "c": 9.304}, "sites": [["Li", "4e", 0, 0, 0.3354], ["W", "2a", 0, 0, 0], ["F", "4f", 0.299, 0.299, 0], ["F", "8j", 0.3072, 0.3072, 0.335]], "relaxed_in": "r²SCAN+U (U = 3 eV on W)", "starting_structure": "a calculated one from the Alexandria database"}, "values": {"refractive_index_at_long_wavelengths": 1.57, "electronic_permittivity": 2.45, "refractive_index_at_589_nm": 1.59, "refractive_index_at_589_nm_by_polarisation": {"across c": 1.58, "along c": 1.61}, "birefringence_at_long_wavelengths": 0.021, "birefringence_at_589_nm": 0.028, "abbe_number": null, "onset_of_direct_absorption_at_1_per_μm_eV": 5.9, "onset_above_band_gap_eV": 3.89, "onset_of_direct_absorption_at_10_per_μm_eV": 6.02, "direct_absorption_at_589_nm_per_μm": 0, "efficiency_of_an_ideal_solar_cell_0.5_μm_thick_by_direct_absorption_percent": 1.2}, "ground_state": {"method": "r²SCAN+U", "program": "dft", "energy_above_hull_meV_per_atom": 0, "magnetic_order": "ferromagnetic", "kind_of_order_is_decided_in_this_method": false}, "notes_on_the_results": {"notes": ["Those differ slightly, which adds to the error of any difference between the runs, and can by itself fail a check.", "Every transition is moved down by 0.21 eV, which makes the least direct gap 2.16 eV, as in HSE06. The band gap in HSE06 is 2.01 eV, and without phonons nothing is absorbed between the two.", "The transition across r²SCAN+U's least direct gap, at Γ, is forbidden or nearly so: its Kane energy 2|p|²/m is under 0.01 eV. No transition at that point up to 3.0 eV higher has a mean Kane energy of 1 eV.", "Direct absorption that is under 1 per μm, but can still matter in a thick piece, begins at the least direct gap of 2.16 eV.", "Some polarisation reaches 1 per μm at 2.27 eV, but from 2.31 to 5.88 eV none does, and only at 5.91 eV do they all. By axis, it is first reached at 5.91 eV across c and 2.27 eV along c. In between, the strongest absorption falls back to 0.00 per μm, at 2.80 eV.", "Up to 9 eV, the mean ε₂, smoothed by 0.1 eV, has peaks of 1.0 at 6.2 eV, 1.2 at 7.0 eV and 1.4 at 8.3 eV.", "The mean index rises by 0.0056 from 656 to 486 nm, for an Abbe number of 105.7, which doesn't count, since the crystal absorbs at or near those wavelengths.", "Sunlight (AM1.5G) offers 14.3 mA/cm² above the band gap of 2.01 eV, of which a film 500 nm thick on a mirror, with no reflection at its front, absorbs 0.8 by direct transitions. With only the radiative loss of a perfect absorber with that gap, a film's efficiency would be 1.2%.", "A weaker band lies below the main absorption, and the onset at 1 per μm may be either's.", "The remaining notes are on the crystal's structure and ground state.", "The lowest calculated mixture of competing phases rests on the fitted energy of W, with which that metal's compounds are usually off by 0.1 eV for each of its atoms, and seldom by over 0.3. Alloys and other metal-rich compounds of W are left out in r²SCAN+U, and one of them might lower the mixture.", "The magnetic order is undecided, since the lowest states are too close to rank with confidence.", "The gap depends on the order: in r²SCAN+U and on the same k-points, another state, with opposed spins and no net moment, has a gap that is 0.08 eV wider."]}, "run_times": {"this_property": ["HSE06 single point with band energies, 2 runs (18 atoms, 75 k-points, bands at 6 k-points, spin-polarised): 49 to 73 s each on 16 vCPUs (Intel Xeon).", "PBEsol+U single point (18 atoms, 16 k-points, spin-polarised): 8 s on 4 vCPUs (Intel Xeon).", "PBEsol+U search for the lowest filling of the orbitals (18 atoms, 16 k-points, spin-polarised, light settings): 87 s on 4 vCPUs (Intel Xeon).", "PBEsol+U single point (18 atoms, 16 k-points, spin-polarised): 7 s on 4 vCPUs (Intel Xeon).", "r²SCAN+U single point with independent-particle optics (18 atoms, 192 k-points, 48-point k-mesh for the optics, 121 bands, k·p interpolation between the k-points, spin-polarised): 88 s on 4 vCPUs (Intel Xeon).", "r²SCAN+U single point with independent-particle optics (18 atoms, 192 k-points, 1 k-point for the optics, 35 empty bands, spin-polarised): 69 s on 4 vCPUs (Intel Xeon).", "Together these used 50 vCPU-minutes."]}}